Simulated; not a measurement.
{"material": "amorphous Hf₅₂Al₄₈ oxynitride with 20% N", "family": "amorphous high-κ oxides", "design": {"base": "Al", "second": "Hf", "second_percent": 52, "third": null, "third_percent": 0, "fourth": null, "fourth_percent": 0, "nitrogen": 20}, "nominal_atomic_percent": {"Al": 18.46, "Hf": 20.0, "N": 12.31, "O": 49.23}, "method": "One cell of this glass, which learned potentials quenched from the melt and DFT then relaxed. One cell's values scatter about the glass's. Springs kept the hot anions from pairing. So fast a quench leaves more disorder than a real glass has, and the composition may really crystallise or unmix. VASP then calculated the cells in r²SCAN+rVV10 at one k-point, without spin. A cell counts as relaxed if no force is over 0.15 eV/Å. A learned potential proposes how the ions follow a strain or a field, and directions in which it slides are pinned. That can leave one cell's modulus a fifth too high. The moduli are Voigt's averages, an upper bound. Neighbours are counted within 1.32 times the cation's usual distance to its three nearest anions, and their means are over the cations. The mean bond length averages each kind of bond's median. The formation energy is from the elements' crystals and molecules, whose runs had their own cutoff and k-meshes, with no correction. The electrons' responses are plain r²SCAN's. The spectrum is of independent electrons on a finer mesh, with the empty bands raised by HSE06's shift. Tauc's line is fitted where α is 30,000 to 200,000 per cm, and no gap is given where it ends well below the cells' lowest transitions. The index is at 633 nm, from ε∞ in a finite field, with that spectrum's dispersion.", "check_against_measurements": {"summary": "Against measurements on dense films and bulk glasses of oxides and oxynitrides, this method's mean error, and its root-mean-square error in a change, were: density 1% low and 5% (45 cases); Young's modulus 18% low and 21% (29 cases); index 1% high and 3% (34 cases); dielectric constant κ 3% low and 37% (76 cases); Tauc gap 13% low and 23% (31 cases, and 1 with no value). Over amorphous materials of all sorts, they were 1% high and 2% for 50 bond lengths, and 1% high and 13% for 53 coordination numbers. No formation energy or thermal conductivity was compared.", "properties": {"density": {"bar": "met", "least_change_taken_as_resolved": "12%"}, "Young's modulus": {"bar": "missed, with an error in a change of 21% (23% among films), against a bar of 11% and 64% for predicting no change", "least_change_taken_as_resolved": "26%"}, "refractive index": {"bar": "missed, with an error in a change of 4.1% among films, against a bar of 3.5% and 19% for predicting no change", "least_change_taken_as_resolved": "7%"}, "dielectric constant κ": {"bar": "missed, with an error in a change of 37% (45% among films), against a bar of 15% and 90% for predicting no change", "least_change_taken_as_resolved": "57%"}, "Tauc gap": {"bar": "missed, with an error in a change of 23%, against a bar of 9% and 39% for predicting no change", "least_change_taken_as_resolved": "26%"}, "mean bond length": {"bar": "missed, with an error in a change of 2.7% among films, against a bar of 2% and 22% for predicting no change", "least_change_taken_as_resolved": "4%"}, "mean coordination number": {"bar": "missed, with an error in a change of 13% (15% among films), against a bar of 10% and 69% for predicting no change", "least_change_taken_as_resolved": "17%"}}}, "atoms_in_the_cell": {"Al": 18, "Hf": 20, "N": 12, "O": 49}, "density_g_per_cm3": 7.277, "youngs_modulus_gpa": 174.526, "mean_coordination": 5.368, "mean_bond_length_angstrom": 1.995, "formation_energy_ev_per_atom": -3.08, "static_dielectric_constant": 17.104, "refractive_index": 2.086, "tauc_gap_ev": 3.903, "bulk_modulus_gpa": 166.364, "shear_modulus_gpa": 65.851, "electronic_dielectric_constant": 4.194, "hse06_gap_between_levels_at_gamma_ev": 4.116, "failures": [], "structure_from_the_learned_potential": {"cubic_cell_side_angstrom": 10.472, "positions_angstrom": {"Al": [[0.018, 3.484, 4.02], [4.676, 4.991, 4.987], [4.54, 0.582, 1.534], [9.388, 10.387, 5.44], [7.041, 5.621, 0.255], [4.771, 2.316, 3.469], [1.947, 9.879, 6.976], [10.01, 8.176, 3.12], [5.385, 3.309, 0.349], [2.119, 7.282, 8.505], [4.728, 7.35, 7.364], [8.639, 8.033, 0.269], [5.529, 8.37, 0.769], [1.233, 8.914, 0.679], [2.463, 3.52, 2.387], [3.61, 9.748, 9.268], [8.097, 2.934, 1.647], [6.55, 9.424, 8.594]], "Hf": [[0.358, 1.919, 0.973], [7.744, 5.644, 3.652], [9.779, 9.942, 8.606], [7.296, 2.728, 5.11], [2.664, 2.008, 9.252], [7.028, 8.251, 5.512], [4.84, 4.637, 7.887], [3.359, 6.074, 0.378], [4.539, 0.336, 6.175], [4.644, 8.261, 3.467], [1.843, 0.148, 3.561], [7.007, 2.118, 8.54], [7.704, 10.461, 2.527], [1.794, 4.321, 6.268], [7.636, 5.38, 7.14], [0.059, 5.428, 1.289], [10.377, 5.22, 8.907], [1.992, 6.665, 3.484], [10.179, 2.244, 7.354], [10.065, 7.33, 6.413]], "N": [[8.763, 1.256, 8.47], [3.141, 0.489, 7.95], [8.351, 6.587, 5.491], [2.072, 5.251, 1.931], [4.099, 7.544, 1.515], [3.715, 4.047, 6.309], [5.619, 5.978, 6.418], [3.822, 6.269, 8.696], [5.159, 9.163, 5.277], [5.835, 9.803, 1.939], [1.34, 6.163, 9.953], [6.741, 3.408, 7.011]], "O": [[3.66, 0.546, 0.051], [0.642, 2.785, 5.578], [6.038, 0.459, 7.793], [8.813, 1.552, 5.723], [0.849, 8.569, 7.697], [8.787, 8.837, 1.953], [9.118, 6.585, 8.042], [10.382, 9.954, 3.996], [8.892, 9.091, 6.649], [6.932, 7.358, 0.565], [8.006, 9.232, 9.481], [2.304, 2.78, 0.719], [6.814, 5.232, 9.001], [7.324, 2.002, 3.065], [1.238, 0.015, 1.549], [10.221, 8.843, 10.241], [10.209, 3.787, 10.361], [3.299, 8.443, 7.373], [1.263, 2.271, 3.057], [7.874, 9.833, 4.438], [8.782, 4.002, 4.507], [0.869, 7.712, 1.953], [0.757, 1.099, 9.524], [4.614, 2.94, 9.237], [9.877, 3.572, 2.256], [6.488, 7.29, 3.703], [5.064, 2.283, 1.693], [5.144, 5.004, 0.555], [2.423, 8.614, 9.879], [6.178, 4.318, 4.234], [2.654, 8.753, 3.543], [2.605, 0.122, 5.461], [0.32, 0.3, 6.802], [9.057, 6.228, 0.044], [1.141, 4.933, 4.398], [0.465, 7.547, 4.597], [3.826, 6.451, 4.284], [3.718, 0.848, 3.083], [8.939, 1.27, 1.326], [1.42, 3.336, 8.105], [7.049, 2.762, 0.041], [9.43, 6.391, 2.801], [1.152, 6.06, 7.192], [3.726, 3.679, 3.588], [5.196, 9.057, 9.636], [5.433, 1.713, 4.993], [9.357, 4.095, 7.42], [6.364, 8.137, 7.483], [7.524, 4.67, 1.731]]}}, "structure_relaxed_by_dft": {"cubic_cell_side_angstrom": 10.454, "positions_angstrom": {"Al": [[0.045, 3.49, 4.023], [4.646, 4.932, 4.935], [4.478, 0.56, 1.485], [9.394, 10.376, 5.424], [7.056, 5.625, 0.255], [4.995, 2.283, 3.38], [1.928, 9.886, 6.958], [10.011, 8.174, 3.11], [5.381, 3.318, 0.3], [2.092, 7.249, 8.518], [4.725, 7.329, 7.368], [8.618, 8.027, 0.267], [5.505, 8.346, 0.756], [1.231, 8.906, 0.68], [2.564, 3.48, 2.396], [3.583, 9.679, 9.18], [8.041, 2.941, 1.665], [6.528, 9.4, 8.575]], "Hf": [[0.355, 1.938, 0.998], [7.746, 5.658, 3.657], [9.754, 9.928, 8.597], [7.294, 2.74, 5.144], [2.643, 1.988, 9.248], [7.022, 8.261, 5.504], [4.812, 4.629, 7.852], [3.345, 6.063, 0.388], [4.514, 0.364, 6.163], [4.645, 8.26, 3.468], [1.876, 0.162, 3.547], [6.963, 2.1, 8.536], [7.667, 10.434, 2.528], [1.776, 4.31, 6.285], [7.61, 5.406, 7.131], [0.073, 5.413, 1.289], [10.326, 5.207, 8.904], [2.006, 6.656, 3.479], [10.158, 2.244, 7.352], [10.064, 7.329, 6.407]], "N": [[8.713, 1.244, 8.429], [3.105, 0.518, 7.921], [8.346, 6.59, 5.481], [2.085, 5.211, 1.953], [4.082, 7.53, 1.525], [3.693, 4.007, 6.283], [5.591, 5.957, 6.412], [3.788, 6.246, 8.675], [5.17, 9.175, 5.256], [5.821, 9.793, 1.9], [1.321, 6.116, 9.956], [6.737, 3.408, 7.02]], "O": [[3.586, 0.484, 0.014], [0.647, 2.771, 5.575], [5.996, 0.44, 7.774], [8.813, 1.555, 5.68], [0.87, 8.563, 7.699], [8.763, 8.823, 1.953], [9.088, 6.594, 8.024], [10.391, 9.938, 3.986], [8.887, 9.078, 6.624], [6.92, 7.354, 0.569], [7.985, 9.224, 9.464], [2.286, 2.769, 0.721], [6.805, 5.222, 8.996], [7.046, 2.038, 3.027], [1.232, 0.018, 1.55], [10.203, 8.813, 10.225], [10.164, 3.761, 10.35], [3.35, 8.49, 7.428], [1.306, 2.278, 3.067], [7.876, 9.839, 4.43], [8.785, 3.986, 4.474], [0.887, 7.697, 1.944], [0.713, 1.111, 9.511], [4.613, 2.918, 9.186], [9.867, 3.555, 2.261], [6.487, 7.293, 3.699], [4.932, 2.272, 1.566], [5.133, 5.006, 0.532], [2.411, 8.557, 9.873], [6.232, 4.361, 4.293], [2.653, 8.732, 3.543], [2.589, 0.106, 5.446], [0.301, 0.299, 6.795], [9.028, 6.213, 0.051], [1.149, 4.937, 4.419], [0.47, 7.54, 4.597], [3.831, 6.43, 4.278], [3.775, 0.827, 3.093], [8.897, 1.293, 1.439], [1.411, 3.331, 8.108], [7.048, 2.753, 0.058], [9.443, 6.387, 2.798], [1.149, 6.066, 7.205], [3.886, 3.65, 3.55], [5.174, 9.022, 9.607], [5.444, 1.73, 5.029], [9.349, 4.103, 7.383], [6.376, 8.102, 7.469], [7.507, 4.673, 1.737]]}}, "run_times": ["melt and quench on the learned potential PET-MAD-S 1.6 (with VASP's single points, to correct its pressure), 6 runs (96 to 99 atoms): 4,025 to 8,210 s each on 4 vCPUs (AMD EPYC, Intel Xeon).", "r²SCAN+rVV10 relaxation in VASP, 6 runs (96 to 99 atoms): 289 to 477 s each on 16 vCPUs (AMD EPYC, Intel Xeon).", "r²SCAN response to a field in VASP, 4 runs (96 to 99 atoms): 1,028 to 2,594 s each on 16 vCPUs (AMD EPYC).", "r²SCAN+rVV10 force constants in VASP, 4 runs (96 to 99 atoms): 517 to 1,571 s each on 16 vCPUs (AMD EPYC, Intel Xeon).", "r²SCAN+rVV10 elastic constants in VASP, 5 runs (96 to 99 atoms): 675 to 1,936 s each on 16 vCPUs (AMD EPYC, Intel Xeon).", "HSE06 levels in VASP, 4 runs (96 to 99 atoms): 140 to 217 s each on 16 vCPUs (AMD EPYC, Intel Xeon).", "r²SCAN optical spectrum in VASP, 4 runs (96 to 99 atoms): 424 to 944 s each on 16 vCPUs (AMD EPYC, Intel Xeon).", "r²SCAN+rVV10 elastic constants in VASP, with no result: 1,839 s on 16 vCPUs (AMD EPYC)."]}